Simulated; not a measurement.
{"formula": "PbHf(AsO4)2", "space_group": "C2/m", "property": "band gap", "method": {"name": "HSE06, without phonons or spin–orbit coupling, but for the values that name the coupling", "program": "dft", "known_error": "In our tests on 56 compounds of Tl, Pb or Bi, HSE06 without spin–orbit coupling missed the measured gap by 0.5 eV on average, and was usually too wide."}, "notes": ["The change that spin–orbit coupling makes to the gap is from HSE06 made self-consistent with it.", "In our tests on 16 gaps under 4 eV, HSE06 with the coupling was 0.2 eV narrower than measured on average, and it can be 1 eV narrower in an ionic crystal.", "Coordinates of k are in the reciprocal axes of the conventional cell."], "structure": {"cell": {"a": 8.506, "b": 5.596, "c": 7.599, "beta": 91.73}, "sites": [["Pb", "2a", 0, 0, 0], ["Hf", "2c", 0, 0, 0.5], ["As", "4i", 0.3637, 0, 0.7274], ["O", "4i", 0.2342, 0, 0.5564], ["O", "4i", 0.2933, 0, 0.9277], ["O", "8j", 0.0224, 0.2519, 0.2986]], "relaxed_in": "r²SCAN", "starting_structure": "a calculated one, made by putting other elements into a structure from the Materials Project or the Crystallography Open Database and relaxing it with the learned potential PET-OMat"}, "values": {"band_gap_eV": 5.32, "gap_type": "indirect", "valence_top_at": "zone-boundary point k = (0.5, 0.5, −0.5)", "conduction_bottom_at": "zone-boundary point k = (1, 0, −0.5)", "least_direct_gap_eV": 5.53, "least_direct_gap_at": "zone-boundary point k = (0.5, 0.5, −0.5)", "band_gap_with_spin_orbit_eV": 5.04, "gap_type_with_spin_orbit": "indirect, but nearly direct", "least_direct_gap_with_spin_orbit_eV": 5.05}, "ground_state": {"method": "r²SCAN", "program": "dft", "energy_above_hull_meV_per_atom": 8, "band_gap_eV": 4.32, "band_gap_with_spin_orbit_eV": 4.1, "magnetic_order": "none"}, "run_times": {"this_property": ["HSE06 single point with band energies, 2 runs (12 atoms): 14 s (36 k-points, bands at 5 k-points) and 16 s (24 k-points, bands at 1 k-point) on 16 vCPUs (Intel Xeon).", "HSE06+SOC single point with band energies (12 atoms, 24 k-points, bands at 1 k-point): 65 s on 16 vCPUs (Intel Xeon).", "Together these used 25 vCPU-minutes."]}}